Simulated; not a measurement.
{"formula": "AgGaSiSe4", "space_group": "I-4", "property": "lattice thermal conductivity", "of": {"temperature_K": 600}, "method": {"name": "the phonons' Boltzmann equation with three-phonon, four-phonon and isotope scattering, and wave-like tunnelling between branches, on forces from r²SCAN+rVV10", "program": "The DFT code, phono3py 4.13 and FourPhonon 1.3, with our own scripts for the force constants", "known_error": "In our test of r²SCAN near 300 K on 7 crystals with such strongly damped phonons, it was typically a factor of 1.4 from the measured value, and mostly too low."}, "notes": ["The crystal is taken as perfectly ordered, and any mixing of its elements on one kind of site, as in a solid solution, would usually lower the conductivity, and greatly if their masses differ widely.", "The conductivity is a mean over directions, for the perfect lattice as it is at 0 K, whether or not that survives to this temperature.", "The force constants were fitted to the forces in 206 randomly displaced supercells, with Born charges found by perturbation theory with r²SCAN.", "The strongest bonds set the cubic forces' share, which says little of a loosely held atom.", "The carriers' medians are weighted by the heat that each mode carries, and that of the free path needn't be the product of the other two. These medians follow whichever modes still carry the heat, so more scattering can raise them.", "Branches are counted from the lowest at each wavevector.", "The phonons' mesh has 1,694 wavevectors, and a listed mode's share of the heat is that of all its equivalent wavevectors together. The modes nearest Γ also stand for the longer waves that the mesh misses, so their shares, and those of the lowest frequencies, depend on the mesh. The four-phonon rates are sampled at random, so the lifetime and share of a mode that is scattered mostly that way can be far off.", "Tunnelling between branches is in the conductivity, and is left out of the shares of the heat and of the medians.", "Wavevectors q are in the reciprocal axes of the conventional cell.", "The remaining notes are on the crystal's structure and ground state.", "r²SCAN+rVV10 puts Cu's and Ag's filled d levels too high, so such a compound's gap is typically 0.6 to 1.1 eV too narrow, and can close."], "caution": "Some of these results are doubtful; see the notes after them.", "structure": {"cell": {"a": 5.749, "c": 10.253}, "sites": [["Ag", "2a", 0, 0, 0], ["Ga", "2c", 0, 0.5, 0.25], ["Si", "2b", 0, 0, 0.5], ["Se", "8g", 0.2146, 0.2336, 0.6346]], "relaxed_in": "r²SCAN+rVV10", "starting_structure": "a guess, made by putting other elements into a structure that a learned potential had relaxed, and scaling its cell"}, "values": {"conductivity_W_per_m_K": 1.1, "conductivity_by_axis_W_per_m_K": {"a": 1.1, "b": 1.1, "c": 1.1}, "isotopically_pure_conductivity_W_per_m_K": 1.1, "conductivity_in_100_nm_grains_W_per_m_K": 0.79, "conductivity_by_axis_within_one_100_nm_grain_W_per_m_K": {"a": 0.77, "b": 0.77, "c": 0.82}, "frequency_below_which_heat_is_carried_in_100_nm_grains_cm-1": {"50%": 34, "90%": 106}, "percent_of_heat_by_the_lowest_three_branches_in_100_nm_grains": 77, "lattice_thermal_diffusivity_mm2_per_s": 0.64, "isochoric_heat_capacity_MJ_per_m3_K": 1.68, "heat_carriers": {"median_free_path_nm": 28, "median_speed_km_per_s": 1.8, "median_lifetime_ps": 13, "percent_of_heat_capacity_that_carries_half_the_heat": 0.47}, "frequency_below_which_heat_is_carried_cm-1": {"50%": 26, "90%": 76}, "percent_of_heat_by_frequency_cm-1": {"0 to 20": 36, "20 to 40": 40, "40 to 60": 11, "60 to 80": 4, "80 to 100": 1, "100 to 120": 3, "over 120": 5}, "percent_of_heat_by_branch": {"1": 35, "2": 25, "3": 24, "4": 3, "5": 3, "6": 2, "7 to 21": 8}, "modes_that_carry_the_most_heat": [{"branch": 3, "at": "q = (1/11, 0, 0)", "equivalent_wavevectors": 4, "frequency_cm-1": 18, "speed_km_per_s": 3.3, "lifetime_ps": 40, "percent_of_heat": 5.2}, {"branch": 3, "at": "q = (0, 0, 1/7)", "equivalent_wavevectors": 2, "frequency_cm-1": 16, "speed_km_per_s": 3.3, "lifetime_ps": 83, "percent_of_heat": 4.6}, {"branch": 1, "at": "q = (1/11, 0, 0)", "equivalent_wavevectors": 4, "frequency_cm-1": 11, "speed_km_per_s": 2.1, "lifetime_ps": 71, "percent_of_heat": 3.7}, {"branch": 1, "at": "q = (1/11, 0, 1/7)", "equivalent_wavevectors": 8, "frequency_cm-1": 11, "speed_km_per_s": 1.5, "lifetime_ps": 78, "percent_of_heat": 3.5}, {"branch": 2, "at": "q = (1/11, 0, 0)", "equivalent_wavevectors": 4, "frequency_cm-1": 13, "speed_km_per_s": 2.3, "lifetime_ps": 48, "percent_of_heat": 3.0}, {"branch": 2, "at": "q = (1/11, 0, 1/7)", "equivalent_wavevectors": 8, "frequency_cm-1": 17, "speed_km_per_s": 2.2, "lifetime_ps": 30, "percent_of_heat": 2.9}, {"branch": 3, "at": "q = (1/11, 0, 1/7)", "equivalent_wavevectors": 8, "frequency_cm-1": 26, "speed_km_per_s": 3.5, "lifetime_ps": 12, "percent_of_heat": 2.8}, {"branch": 1, "at": "q = (1/11, 1/11, 1/7)", "equivalent_wavevectors": 8, "frequency_cm-1": 15, "speed_km_per_s": 2.0, "lifetime_ps": 40, "percent_of_heat": 2.7}], "heat_capacity_weighted_anharmonic_linewidth_percent_of_frequency": 4.6, "cubic_forces_at_classical_thermal_displacements_percent_of_harmonic": 26, "four_phonon_percent_of_heat_carrying_phonons_scattering": 23, "tunnelling_percent_of_conductivity": 11}, "ground_state": {"method": "r²SCAN+rVV10", "program": "dft", "energy_above_hull_meV_per_atom": 0, "magnetic_order": "none"}, "notes_on_the_results": {"notes": ["The conductivity would be 31% higher without four-phonon scattering, and unchanged in the relaxation-time approximation.", "Our own correction for the longest sound waves, which phono3py's mesh samples poorly, gives 13% of the conductivity.", "The grains' walls are taken to scatter every phonon. The conductivity in grains includes 0.12 W/(m K) of tunnelling, which was calculated again with the walls' scattering added to the modes' widths. The values by axis within one grain include tunnelling.", "Tunnelling isn't calculated again for the mean values without four-phonon scattering and with one isotope of each element, but is held at 0.12 W/(m K).", "By the fitted force constants, the lowest optical mode at Γ is 50 cm⁻¹, moving the atoms mostly perpendicular to c, with 45% of its kinetic energy on Ag, 44% on Se and 10% on Ga; and the lowest mode of the waves that double the cell, at q = (1/2, 0, 1/2), is 37 cm⁻¹, with 49% of its kinetic energy on Se, 36% on Ag and 12% on Ga. Under 40 cm⁻¹ the fit can be off by tens of cm⁻¹, and can hide a weak instability. A mode can be low because its atoms are heavy, so these shares needn't show which atom is held most loosely.", "At 600 K its phonons are strongly damped. Heat then also shifts their frequencies, which is left out, and can change the value by a third or more.", "A separate calculation of its harmonic spectrum, by frozen waves, found no imaginary mode at its own wavevectors."]}, "run_times": {"this_property": ["Drawing of randomly displaced supercells: 1 s on 4 vCPUs (AMD EPYC).", "r²SCAN+rVV10 single point, 156 runs: from 6 s (21 atoms, 18 k-points) to 24 s (35 atoms, 12 k-points) on 16 vCPUs, summing to 35 min.", "r²SCAN+rVV10 single point, 54 runs: from 16 s (21 atoms, 12 k-points) to 34 s (28 atoms, 9 k-points) on 4 vCPUs, summing to 20 min.", "r²SCAN DFPT permittivity and Born charges with their ground state (7 atoms, 5×5×5 k-mesh, further k-points of its own for the field's response): 17 s on 16 vCPUs (AMD EPYC).", "phono3py and FourPhonon, phonon Boltzmann transport with three-phonon scattering and randomly sampled four-phonon processes, after a fit of force constants to given forces (7 atoms, 1,694 three-phonon q-points): 3.8 min on 16 vCPUs (Intel Xeon).", "Together these used 12 vCPU-hours."]}}